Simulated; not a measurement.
{"formula": "NaGeCl3", "space_group": "P2_1/c", "property": "band gap", "method": {"name": "HSE06, without phonons or spin–orbit coupling, but for the values that name the coupling", "program": "dft"}, "notes": ["HSE06's band edges were sought on its k-mesh, at points where the ground state's bands lie at or near their edges, and where its own levels pointed to a narrower gap. So a place that symmetry doesn't fix is usually taken from those bands, and is only rough.", "If this is a halide perovskite, its gap with the coupling is far too narrow: in our tests by 0.5 eV with germanium, and in static cubic cells by 1.1 to 2.1 with tin and 1.5 with lead.", "Coordinates of k are in the reciprocal axes of the conventional cell."], "values": {"band_gap_eV": 4.3, "gap_type": "indirect", "valence_top_at": "near k = (0.5, 0.49, −0.03)", "conduction_bottom_at": "near k = (0.04, 0.49, 0.24)", "least_direct_gap_eV": 4.4, "least_direct_gap_at": "near k = (0.4, 0.5, −0.6)", "band_gap_with_spin_orbit_eV": 4.29}, "structure": {"cell": {"a": 8.008, "b": 5.548, "c": 12.704, "beta": 105.01}, "sites": [["Na", "4e", 0.0994, 0.0629, 0.162], ["Ge", "4e", 0.3826, -0.0281, 0.8455], ["Cl", "4e", 0.1256, 0.5604, 0.1983], ["Cl", "4e", 0.2225, -0.0343, 0.9799], ["Cl", "4e", 0.3887, 0.1062, 0.334]], "relaxed_in": "r²SCAN+rVV10", "starting_structure": "a calculated one from the Alexandria database"}, "ground_state": {"method": "r²SCAN+rVV10", "program": "dft", "energy_above_hull_meV_per_atom": 28, "band_gap_eV": 3.71, "magnetic_order": "none"}, "notes_on_the_results": {"notes": ["The gap with spin–orbit coupling is HSE06's, less the 0.01 eV that the coupling takes from the gap in r²SCAN on this structure."], "on_the_method": {"known_error": "In our tests on ten ionic halides to which it gave 4 to 6 eV, HSE06 was 1.1 to 2.6 eV narrower than the measured band gap."}}, "run_times": {"this_property": ["HSE06 single point with band energies (20 atoms, 12 k-points, bands at 7 k-points): 36 s on 16 vCPUs (Intel Xeon).", "r²SCAN single point (20 atoms, 18 k-points): 17 s on 4 vCPUs (Intel Xeon).", "r²SCAN single point (20 atoms, 80 k-points): 12 s on 16 vCPUs (Intel Xeon).", "r²SCAN single point with band energies, 6 runs (20 atoms, 18 k-points): from 7 s (bands at 51 k-points) to 41 s (bands at 80 k-points) on 16 vCPUs, summing to 2.0 min.", "r²SCAN+SOC single point with band energies (20 atoms, 18 k-points, with a search for the band edges over many further k-points): 1.8 min on 16 vCPUs (Intel Xeon).", "Together these used 74 vCPU-minutes.", "Of these, the runs added for a study of the band edges with spin–orbit coupling (methods run: r²SCAN, r²SCAN+SOC) used 65 vCPU-minutes.", "A calculation may also rest on runs that weren't added for it."]}}